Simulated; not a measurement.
{"formula": "Ta2GaSb3", "space_group": "P-4m2", "property": "relaxed structure and formation energy", "method": {"name": "r²SCAN", "program": "dft", "known_error": "On compounds other than oxides and halides in our tests, it missed measured formation enthalpies by 0.06 eV per atom and volumes by 1.6% on average. Its competing phases and elements may have used any of our builds. Put on one zero, their energies agreed within 0.13 meV per atom in nine of ten, but about one magnetic run in fifty ended in another state."}, "notes": ["A learned potential took the relaxation's first steps, and DFT finished it. No distortion of lower symmetry was looked for, except any that an order of spins or orbitals brings, so the crystal may be unstable against one.", "The values with spin–orbit coupling rest on a further run, with no atom moved. All the others leave it out.", "The hull is built from a list of measured and predicted phases of these elements, in the same method. Most of those were relaxed by a learned potential and then loosely by DFT, which in a few left the potential's cell as it was.", "In our tests the cohesive energies of 22 transition metals missed by 0.4 eV per atom on average, and a compound carries its elements' errors in proportion.", "The states at the Fermi level are averaged over about 0.1 eV.", "A label such as Sb1 counts that element's sites, in the structure's order.", "The formation energy is relative to bcc Ta, α-Ga and rhombohedral Sb.", "Our list of phases has no other structure of this formula, so none was compared."], "structure": {"cell": {"a": 3.84, "c": 8.289}, "sites": [["Ta", "2g", 0, 0.5, 0.2553], ["Ga", "1a", 0, 0, 0], ["Sb", "1b", 0.5, 0.5, 0], ["Sb", "2g", 0, 0.5, 0.6122]], "relaxed_in": "r²SCAN", "before_relaxation": {"source": "a calculated one from the Alexandria database", "space_group": "P-4m2", "cell": {"a": 3.866, "c": 8.332}, "sites": [["Ta", "2g", 0, 0.5, 0.2555], ["Ga", "1a", 0, 0, 0], ["Sb", "1b", 0.5, 0.5, 0], ["Sb", "2g", 0, 0.5, 0.613]]}}, "values": {"formation_energy_eV_per_atom": -0.136, "energy_above_hull_meV_per_atom": 91, "cohesive_energy_eV_per_atom": 4.53, "band_gap_eV": 0.0, "states_at_fermi_level_per_eV_per_atom": 0.3, "unenhanced_sommerfeld_coefficient_mJ_per_K2_per_mol_of_atoms": 0.7, "density_g_per_cm3": 10.83, "volume_Å3_per_atom": 20.37, "magnetic_order": "none", "formation_energy_with_spin_orbit_eV_per_atom": -0.132, "band_gap_with_spin_orbit_eV": 0.0, "states_at_fermi_level_with_spin_orbit_per_eV_per_atom": 0.3, "dimensions_of_bonding": 3, "is_polar": false, "nearest_neighbours_Å": {"Ga–Sb": 2.72, "Ta–Ga": 2.86, "Ta–Sb": 2.86}, "neighbours": {"Ta": "2 Ga at 2.86 Å and 7 Sb (2 at 2.86, 4 at 2.93 and 1 at 2.96 Å)", "Ga": "4 Sb at 2.72 Å and 4 Ta at 2.86 Å", "Sb1": "4 Ga at 2.72 Å and 4 Ta at 2.86 Å", "Sb2": "5 Ta (4 at 2.93 and 1 at 2.96 Å) and 4 Sb at 3.29 Å"}, "shortest_distances_of_other_pairs_Å": {"Ta–Ta": 3.84, "Ga–Ga": 3.84}, "lowest_mixture_of_other_formulas": [{"formula": "TaSb2", "space_group": "C2/m", "share_of_atoms": 0.625, "formation_energy_eV_per_atom": -0.18, "structure_is_from": "the Materials Project"}, {"formula": "Ta3Ga2", "space_group": "P4/mbm", "share_of_atoms": 0.208, "formation_energy_eV_per_atom": -0.364, "structure_is_from": "the Materials Project"}, {"formula": "GaSb", "space_group": "F-43m", "share_of_atoms": 0.167, "formation_energy_eV_per_atom": -0.235, "structure_is_from": "the Materials Project"}], "energy_above_that_mixture_meV_per_atom": 91}, "notes_on_the_results": {"notes": ["No lower state came from starting with parallel spins.", "It has no gap, as the valence and conduction bands overlap, by at least 0.45 eV.", "With spin–orbit coupling it has no gap, as the valence and conduction bands overlap by at least 0.62 eV. Without it there is none, as they overlap by at least 0.45 eV. The two overlaps come from different k-points, so a change in them needn't all be the coupling's."]}, "run_times": {"relaxation_and_ground_state": ["The learned potential PET-MAD, first guess at the structure, which DFT may not use (6 atoms): 13 s on 4 vCPUs (AMD EPYC).", "r²SCAN single point, 5 runs (6 atoms): from 13 s (294 k-points, light settings) to 26 s (726 k-points) on 4 vCPUs (Intel Xeon), summing to 1.8 min.", "r²SCAN relaxation (6 atoms, 294 k-points, 5 steps): 28 s on 4 vCPUs (Intel Xeon).", "r²SCAN single point with band energies, 2 runs (6 atoms, 384 k-points): 22 s (bands at 10 k-points) and 39 s (bands at 178 k-points) on 4 vCPUs (Intel Xeon).", "r²SCAN single point with band energies (6 atoms, 384 k-points, bands at 546 k-points): 9 s on 16 vCPUs (AMD EPYC).", "r²SCAN single point with density of states (6 atoms, 144 k-points, 1,152-point k-mesh for the density of states): 30 s on 4 vCPUs (Intel Xeon).", "r²SCAN+SOC single point with density of states (6 atoms, 144 k-points, 1,152-point k-mesh for the density of states): 15 s on 16 vCPUs (AMD EPYC).", "r²SCAN+SOC single point with band energies (6 atoms, 144 k-points, bands at 13 k-points): 26 s on 4 vCPUs (Intel Xeon).", "Together these used 24 vCPU-minutes."]}}